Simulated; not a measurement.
{"formula": "TlAlSn2F8", "space_group": "P-1", "property": "spin–orbit splittings at the band edges", "method": {"name": "r²SCAN with spin–orbit coupling", "program": "dft", "known_error": "In our tests on 11 semiconductors with no atom heavier than tellurium, r²SCAN's split-off energies were typically 5% under the measured ones (in Carrier and Wei, arXiv:cond-mat/0403409), while its gaps are usually too narrow, and its spin splittings have had only one test against measurement (Sakano et al., arXiv:1205.3005)."}, "notes": ["The bands, and so the gap, were made self-consistent with spin–orbit coupling, with no atom moved.", "The crystal has an inversion, which with time reversal keeps every level twofold, so no band's spins are split.", "Coordinates of k are in the reciprocal axes of the conventional cell.", "The remaining notes are on the crystal's structure and ground state.", "Without spin–orbit coupling, the gap in r²SCAN of a halide of Tl or Pb is typically about 10% too narrow.", "With spin–orbit coupling a gap in r²SCAN is usually too narrow, so it needn't be nearer the real one than the gap without."], "caution": "The crystal's structure or ground state is in some doubt; see the notes after the results.", "structure": {"cell": {"a": 4.925, "b": 6.454, "c": 7.395, "alpha": 67.69, "beta": 63.18, "gamma": 83.08}, "sites": [["Tl", "1a", 0, 0, 0], ["Al", "1b", 0, 0, 0.5], ["Sn", "2i", 0.4896, 0.4348, 0.2602], ["F", "2i", -0.0288, 0.7688, 0.4294], ["F", "2i", 0.3453, 0.1283, 0.2499], ["F", "2i", 0.2234, 0.8427, 0.6396], ["F", "2i", 0.2151, 0.5616, 0.0652]], "relaxed_in": "r²SCAN", "starting_structure": "a calculated one from the Alexandria database"}, "values": {"r²SCAN_gap_without_the_coupling_eV": 3.57, "r²SCAN_gap_with_the_coupling_eV": 3.38, "valence_top_at": "near k = (0.06, −0.28, 0)", "conduction_bottom_at": "zone-boundary point k = (0.5, 0.5, 0.5)", "valence_spin_splitting_meV": 0, "valence_spin_splitting_coefficient_α_eV_Å": 0, "conduction_spin_splitting_meV": 0, "conduction_spin_splitting_coefficient_α_eV_Å": 0}, "ground_state": {"method": "r²SCAN", "program": "dft", "energy_above_hull_meV_per_atom": 20, "magnetic_order": "none"}, "notes_on_the_results": {"notes": ["Without the coupling, neither edge is a threefold level that lies clear of the other bands, so no split-off energy is given.", "The remaining notes are on the crystal's structure and ground state.", "The crystal's relaxation moved far from the starting structure."]}, "run_times": {"this_property": ["r²SCAN+SOC single point with band energies (12 atoms, 45 k-points, with a search for the band edges over many further k-points): 14 s on 16 vCPUs (Intel Xeon)."]}}